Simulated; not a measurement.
{"formula": "Fe3(PO4)4", "space_group": "P2_1/c", "property": "relaxed structure and formation energy", "method": {"name": "r²SCAN+U (U = 2.5 eV on Fe)", "program": "dft", "known_error": "On oxides and halides with a U in our tests, it missed measured formation enthalpies by 0.03 eV per atom and volumes by 1% on average. Its competing phases and elements may have used any of our builds. Put on one zero, their energies agreed within 0.13 meV per atom in nine of ten, but about one magnetic run in fifty ended in another state."}, "notes": ["The hull is built from a list of measured and predicted phases of these elements, in the same method. Most of those were relaxed by a learned potential and then loosely by DFT, which in a few left the potential's cell as it was.", "The energies of the metals with a U, and of O₂, F₂ and Cl₂, each have a shift that is fitted to measured formation enthalpies.", "A label such as Fe1 counts that element's sites, in the structure's order.", "The formation energy is relative to Fe's fitted energy, black P (measured enthalpies usually start from red P or else from white P, which lies higher) and O₂'s fitted energy.", "r²SCAN+U can choose the wrong magnetic order, or give one to a crystal that really has none."], "caution": "Some of these results are doubtful; see the notes after them.", "structure": {"cell": {"a": 7.757, "b": 4.935, "c": 15.79, "beta": 110.32}, "sites": [["Fe", "2a", 0, 0, 0], ["Fe", "4e", 0.3365, 0.17, 0.2983], ["P", "4e", 0.0128, 0.5059, 0.1428], ["P", "4e", 0.4336, 0.1323, 0.117], ["O", "4e", 0.0517, 0.6908, 0.9359], ["O", "4e", 0.0447, 0.7894, 0.1125], ["O", "4e", 0.1274, 0.0038, 0.3086], ["O", "4e", 0.2043, 0.0615, 0.7127], ["O", "4e", 0.258, 0.1026, 0.0353], ["O", "4e", 0.4067, 0.022, 0.2036], ["O", "4e", 0.4132, 0.053, 0.8908], ["O", "4e", 0.5128, 0.5679, 0.8786]], "relaxed_in": "r²SCAN+U (U = 2.5 eV on Fe)", "before_relaxation": {"source": "a calculated one from the Alexandria database", "space_group": "P2_1/c", "cell": {"a": 8.338, "b": 5.229, "c": 16.189, "beta": 112.43}, "sites": [["Fe", "2a", 0, 0, 0], ["Fe", "4e", 0.3344, 0.158, 0.3057], ["P", "4e", 0.0159, 0.501, 0.1431], ["P", "4e", 0.4245, 0.1286, 0.1195], ["O", "4e", 0.0335, 0.7181, 0.9256], ["O", "4e", 0.0511, 0.7484, 0.102], ["O", "4e", 0.1342, 0.0303, 0.3245], ["O", "4e", 0.1813, 0.0725, 0.7238], ["O", "4e", 0.2487, 0.1137, 0.0404], ["O", "4e", 0.4004, 0.0718, 0.2078], ["O", "4e", 0.4553, 0.0825, 0.8924], ["O", "4e", 0.4893, 0.6113, 0.8799]]}}, "values": {"formation_energy_eV_per_atom": -1.936, "energy_above_hull_meV_per_atom": 148, "band_gap_eV": 0.0, "states_at_fermi_level_per_eV_per_atom": 0.23, "unenhanced_sommerfeld_coefficient_mJ_per_K2_per_mol_of_atoms": 0.55, "density_g_per_cm3": 3.21, "volume_Å3_per_atom": 12.32, "magnetic_order": "ferromagnetic", "kind_of_order_is_decided_in_this_method": true, "net_moment_μB_per_formula_unit": 12.0, "dimensions_of_bonding": 3, "is_polar": false, "nearest_neighbours_Å": {"P–O": 1.52, "Fe–O": 1.87}, "neighbours": {"Fe1": "6 O (4 at 1.95 and 2 at 1.98 Å) [FeO₆ octahedron]", "Fe2": "5 O at 1.87 to 1.94 Å", "P1 and P2": "4 O at 1.52 to 1.55 Å", "O1, O2, O3, O4, O5, O6, O7 and O8": "1 P at 1.52 to 1.55 Å and 1 Fe at 1.87 to 1.98 Å (P–O–Fe 114 to 149°)"}, "lowest_mixture_of_other_formulas": [{"formula": "Fe4(P2O7)3", "space_group": "P2_1/c", "share_of_atoms": 0.674, "formation_energy_eV_per_atom": -2.243, "structure_is_from": "the Materials Project"}, {"formula": "FePO4", "space_group": "P-1", "share_of_atoms": 0.261, "formation_energy_eV_per_atom": -2.197, "structure_is_from": "the Materials Project"}, {"formula": "O2", "share_of_atoms": 0.065}], "energy_above_that_mixture_meV_per_atom": 148}, "notes_on_the_results": {"notes": ["DFT reaches this structure both by itself and after a learned potential has taken the relaxation's first steps. No distortion of lower symmetry was looked for, except any that an order of spins or orbitals brings, so the crystal may be unstable against one.", "The states at the Fermi level are averaged over about 0.1 eV. Its bands overlap so little that this average may be what gives it most of them, so they and the Sommerfeld coefficient are only rough.", "Through its 6 O, Fe1 shares corners with 6 P. Through its 5 O, Fe2 shares corners with 5 P. Through its 4 O, each P shares corners with 4 Fe.", "The FePO₄ in the mixture lies 17 meV per atom below a measured form, which is in space group P3_121 (COD 1518115).", "No other structure of this formula was found to lie lower.", "Occupations of the d shells' natural orbitals, out of 1 for each spin, with U = 2.5 eV on Fe: Fe1, majority 0.99 × 3, 0.96, 0.93 and minority 0.24, 0.23, 0.12, 0.10, 0.09; Fe2, majority 0.99 × 3, 0.98, 0.88 and minority 0.27, 0.22, 0.14, 0.12, 0.11.", "The electrons with a U may settle in several states, and this is the lowest that a search found in this cell.", "It has no gap, as the valence and conduction bands overlap, by at least 0.03 eV.", "The crystal comes out as a metal with its U, which suits insulators: a U favours moments, and an order of charges or orbitals that would open a gap can be missed."]}, "run_times": {"relaxation_and_ground_state": ["The learned potential PET-OMat, first guess at the structure, which DFT may not use (46 atoms): 24 s on 4 vCPUs (AMD EPYC).", "r²SCAN+U single point, 40 runs: from 12 s (46 atoms, 12 k-points, spin-polarised, light settings) to 2.6 min (46 atoms, 180 k-points, spin-polarised) on 16 vCPUs (AMD EPYC), summing to 31 min.", "r²SCAN+U search for the lowest filling of the orbitals, 3 runs (46 atoms, 6 k-points, spin-polarised, light settings): 48 s to 12 min each on 4 vCPUs (AMD EPYC), summing to 21 min.", "r²SCAN+U relaxation, 13 runs: from 15 s (46 atoms, 36 k-points, 2 steps) to 6.6 min (46 atoms, 72 k-points, spin-polarised, 29 steps) on 16 vCPUs (AMD EPYC), summing to 39 min.", "r²SCAN+U single point with band energies, 3 runs (46 atoms, 180 k-points, spin-polarised): from 77 s (bands at 8 k-points) to 3.0 min (bands at 147 k-points) on 16 vCPUs (AMD EPYC), summing to 6.2 min.", "Together these used 22 vCPU-hours."]}}